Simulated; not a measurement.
{"formula": "Pb2SnS3", "space_group": "Imm2", "property": "electric field gradients and quadrupole couplings", "method": {"name": "r²SCAN+rVV10", "program": "dft", "known_error": "In our tests on 74 crystals, 83 quadrupole couplings of various elements lay typically 10% from the measured ones, and within 25% four times in five, though small ones can be far off."}, "notes": ["The gradients are for atoms at rest. Vzz is the tensor's principal value of largest size. A coupling is the size of eQVzz/h, for the isotope's tabulated quadrupole moment Q (Stone, IAEA, INDC(NDS)-0833, 2021). A site's number counts its element's sites in the structure's order.", "Spin–orbit coupling is left out, which can move the gradients at and beside Pb and Sn. In our tests it moved some heavy elements' by next to nothing, and Bi's in Bi₂Se₃ by over half.", "We haven't compared a gradient at Pb with measurement, so the known error doesn't cover it.", "The remaining notes are on the crystal's structure and ground state.", "Without spin–orbit coupling, the gap in r²SCAN+rVV10 of a compound of Pb, Bi or Po can be far wider than the real one, as it is in PbTe and Bi₂Te₃.", "With spin–orbit coupling a gap in r²SCAN+rVV10 is usually too narrow, so it needn't be nearer the real one than the gap without."], "caution": "Some of these results are doubtful; see the notes after them.", "structure": {"cell": {"a": 5.892, "b": 12.486, "c": 4.178}, "sites": [["Pb", "4d", 0, 0.3328, 0], ["Sn", "2a", 0, 0, 0.0127], ["S", "2b", 0, 0.5, 0.4853], ["S", "4d", 0, 0.1616, 0.4789]], "relaxed_in": "r²SCAN+rVV10", "starting_structure": "a calculated one from the Alexandria database"}, "values": {"sites": {"Pb": {"Vzz_1e21_V_per_m2": -1.39, "asymmetry": 0.26}, "Sn": {"Vzz_1e21_V_per_m2": -0.79, "asymmetry": 0.86}, "S1": {"Vzz_1e21_V_per_m2": 1.11, "asymmetry": 0.13, "Vzz_axis": "along a (towards a neighbouring Sn)", "isotope": "33S", "quadrupole_coupling_size_MHz": 1.86, "highest_NQR_line_MHz": 0.933}, "S2": {"Vzz_1e21_V_per_m2": 1.09, "asymmetry": 0.18, "Vzz_axis": "along its bonds to Pb and Sn", "isotope": "33S", "quadrupole_coupling_size_MHz": 1.83, "highest_NQR_line_MHz": 0.919}}}, "ground_state": {"method": "r²SCAN+rVV10", "program": "dft", "energy_above_hull_meV_per_atom": 35, "magnetic_order": "none"}, "notes_on_the_results": {"notes": ["By Löwdin's projections, S1's p orbital along the axis of Vzz holds 1.54 electrons, and the two across it 1.56 each on average; S2's p orbital along the axis of Vzz holds 1.54 electrons, and the two across it 1.56 each on average. These counts move charge from anions to cations, so they compare only between sites with like neighbours, and to about 0.03 electron. In our tests an imbalance of under 0.2 electron followed the gradient poorly.", "Where the asymmetry is near 1, Vzz's sign and axis say little."]}, "run_times": {"this_property": ["r²SCAN+rVV10 single point with electric field gradients (6 atoms, 243 k-points): 24 s on 4 vCPUs (Intel Xeon).", "r²SCAN+rVV10 single point (6 atoms, 243 k-points): 28 s on 4 vCPUs (Intel Xeon).", "Together these used 3.5 vCPU-minutes."]}}